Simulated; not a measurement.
{"formula": "Ba2Pt6AlGe", "space_group": "C2/m", "property": "plasma frequency and Fermi velocity", "method": {"name": "r²SCAN", "program": "The DFT code and BoltzTraP2 26.3.1", "known_error": "In our tests on 28 metals, its plasma frequencies missed the measured ones by 13% in the median and were mostly too high, most of all in the magnets Fe and FeSn, at 1.7 and 2.6 times the measured."}, "notes": ["BoltzTraP2 interpolated the bands from 2008 irreducible k-points. The sums over the Fermi surface are at 300 K, without spin–orbit coupling. The plasma frequency is Drude's, unscreened. All electrons are taken to have one mean free path λ, which isn't calculated. Correlations that make electrons heavier are left out."], "values": {"plasma_frequency_eV": 2.77, "rms_fermi_velocity_1e5_m_per_s": 4.27, "resistivity_times_mean_free_path_1e-16_ohm_m2": 31.6, "lowest_plasma_frequency_eV": 1.94, "highest_plasma_frequency_eV": 3.24, "resistivity_times_mean_free_path_along_best_axis_1e-16_ohm_m2": 25.0, "resistivity_times_mean_free_path_along_worst_axis_1e-16_ohm_m2": 53.2}, "structure": {"cell": {"a": 12.425, "b": 5.658, "c": 8.224, "beta": 130.73}, "sites": [["Ba", "4i", 0.2536, 0, 0.8157], ["Pt", "4i", 0.2478, 0, 0.3674], ["Pt", "8j", 0.0337, 0.2455, 0.2884], ["Al", "2a", 0, 0, 0], ["Ge", "2d", 0, 0.5, 0.5]], "relaxed_in": "r²SCAN", "starting_structure": "a calculated one from the Alexandria database"}, "ground_state": {"method": "r²SCAN", "program": "dft", "energy_above_hull_meV_per_atom": 67, "magnetic_order": "none"}, "notes_on_the_results": {"notes": ["The plasma frequency is 3.24 eV along b, 2.95 at 12° from a and 1.94 at 12° from the normal to the ab plane, with a root mean square of 2.77. On their own k-mesh, these sums have 0.35 states per eV and atom at the Fermi level.", "The resistivity times λ is 25.0 × 10⁻¹⁶ Ω m² at 11° from a, 27.6 along b and 53.2 at 11° from the normal to the ab plane, with a harmonic mean of 31.6."]}, "run_times": {"this_property": ["r²SCAN single point with band energies, 8 runs (10 atoms, 240 k-points): from 9 s (bands at 106 k-points) to 40 s (bands at 1,004 k-points) on 16 vCPUs, summing to 3.6 min.", "BoltzTraP2, band interpolation and Boltzmann transport, 4 runs (10 atoms, 4 bands): from 3 s (106 irreducible k-points) to 16 s (2,008 irreducible k-points) on 4 vCPUs (Intel Xeon), summing to 26 s.", "Together these used 59 vCPU-minutes."]}}